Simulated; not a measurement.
{"what": "the F 1s, Si 2p and O 1s XPS lines at a defect", "defect": "a vacancy of O", "passivant": "F", "place": "0.1 Å into the amorphous SiO₂ from interface 1, the upper (001) face of Si₀.₇₅Ge₀.₂₅ under SiO₂", "stack": "HfO₂/SiO₂ on Si₀.₇₅Ge₀.₂₅(001)", "model": "The clean cell has 289 atoms and is 10.9 × 10.9 Å in the plane. It repeats 16 Å of Si₀.₇₅Ge₀.₂₅, 6 Å of amorphous SiO₂, 10 Å of amorphous HfO₂ and 6 Å of amorphous SiO₂, with no vacuum. The cell is a periodic stack of 16 Å of Si₀.₇₅Ge₀.₂₅(001), at Si's r²SCAN lattice in the plane, and 10 Å of amorphous HfO₂, of about 9.5 g/cm³, with 6 Å of amorphous SiO₂ between them on each side. The alloy is ordered, and its outermost plane on each face is all Si. The channel's two faces have 24 Si–O and 4 Si–H bonds, and 2 Si–Si between their own atoms. The film has just enough oxygen to close every shell. The learned potentials NEP89 and PET-MAD melted the film and cooled it over about 160 ps, with restraints that kept the faces' chosen bonds, the layers and a small dipole, and kept it from crystallising. It was chosen from several such quenches for a clean gap and a weak field in the channel, in r²SCAN, as HfO₂/SiO₂ on Si(001), whose elements were then changed. r²SCAN made and undid 12 defects in it, to let it settle, and relaxed its atoms and its period. A real interface has many local structures, and this is only one model.", "method": "XPS binding energies by ΔSCF in VASP 6.6.1, with plane waves to 420 eV and PAW potentials, in the screened hybrid HSE06, the meta-GGA r²SCAN and the GGA PBEsol, each self-consistent. A binding energy is the total energy with one core electron taken from one atom, less the ground state's, with the atoms held. The valence electrons relax about the hole. The hole is spherical and has no spin, and the other core electrons are frozen, so there are no multiplets, spin–orbit splittings, satellites or widths. The structures were relaxed beforehand in our DFT code's HSE06. The runs have the one k-point (¼, ¼, ¼). The electron leaves the cell, and the hole's periodic images are removed by this study's own solution of Komsa and Pasquarello's model, with the layers' calculated optical permittivities. That leaves a lone hole at its nearest interface, with the thick layer on each side going on for ever, and with any layer of under 8.5 Å between them as it is. No layer has free carriers. The defect has the lowest form that a search found near its site, from starts that were built by rule or proposed by learned potentials. It's named as it was built, and its bonds show what it became. Only a few of the added and near atoms have a hole. Most near ones were picked for a bond to an added atom or for the largest change of their potential in our DFT code, so they aren't typical. Each charge has the spin that a search for lower electronic states found in our DFT code, and keeps it with the hole. Of the charges that stayed at the defect, those given are up to three that HSE06 has lowest as the Fermi level crosses the gap of Si₀.₇₅Ge₀.₂₅, with the one at its top, and the neutral one of a bare O vacancy. None under −4 was tried, and those over +4 only for some impurities and added protons. The defect's own images are removed by that model too, with static permittivities, and its cell is lined up with the clean stack at the far atoms. The PAW files are F, Ge_d_GW, H, Hf_sv_GW, O and Si_GW. VASP's warning from BRMIX comes once, as a charged cell's run starts from neutral atoms' densities, and is harmless there. Where mixing didn't settle, a run went on by direct minimisation, and any error from FEXCP is that first try's.", "known_errors": "Against measurements, this study's HSE06 values (r²SCAN's at metals) were off on average by 0.32 eV (28.4%) in 55 shifts of atoms at interfaces or defects (with the right sign in 50 of the 51 of 0.3 eV or more), 0.33 eV (12.1%) in 16 shifts between layers (with the right sign in 16 of the 16 of 0.3 eV or more) and 0.42 eV (42% of a typical shift of 1 eV) in 38 lines counted from another element's or from a metal's Fermi level. Our marks are 25% with nine right signs in ten for each of the first two groups, and 0.5 eV for the third. By those, the first misses. Without GeO₂'s values, whose miss led us to change Ge's PAW file, the first group was 0.29 eV (26.6%) off, and the first misses. 49 more measured values have no calculated one. A measured peak's assignment to a bonding is itself often inferred, and some were measured on another shell, as Ga's and Ge's 3d. Of the shifts in the first two groups, Si's 36 were 0.20 eV (10.8%) off; O's 12 were 0.50 eV (32.1%) off. As a test of the frozen core, HSE06's shifts between gas molecules were set against all-electron ΔSCF in PySCF: F 1s was, on average over 9 shifts, 0.05 eV (3%) off, mostly too large; Si 2p was, on average over 5 shifts, 0.26 eV (12%) too large; O 1s was, on average over 15 shifts, 0.02 eV (1%) off. In r²SCAN, a cell of twice the area moved six shifts in three clean stacks by up to 0.04 eV (4% of a shift of 1 eV), and a 4 × 4 mesh of k-points by up to 0.01. A shift between two layers includes this model's interface dipole. Its error can only be judged from the band offsets, which have the functional's own error too. In our DFT code's HSE06 its barrier for holes from amorphous HfO₂ into amorphous SiO₂, as a mean over its interfaces, is 0.54 eV (53%) under the median of 2 laboratories' measurements. Over this study's defects the size checks average 0.02, 0.03 and 0.07 eV at charges 0, ±1 and ±2 (about 9, 3 and 6% of the initial-state changes), though far-reaching forms have none. At ±3 and ±4, where few have one, the correction for the defect's images averages 0.4 eV (25%). No higher charge has one, so those are the least sure. ", "notes": ["A hole and its periodic images can pull an empty level under the filled ones, and the lowest state then has electrons in that level, which sudden photoemission need not put there. Where that happened or was likely, or the run didn't settle, the value is instead that of the state which direct minimisation reaches from the ground state's orbitals, with no empty bands, of which VASP warns. That is so in r²SCAN and PBEsol for O212 in the clean stack, O247 in the clean stack, O142 in the clean stack and F290 in charge +1, and in r²SCAN for Si96 in charge +1.", "No value is given where the hole pulls an empty level under the filled ones, and draws electrons into it, which sudden photoemission need not do. That is so in HSE06, r²SCAN and PBEsol for Si95 in charge +1, and in PBEsol for Si96 in charge +1."], "conventions": "A shift is positive where the binding energy is higher, and counts from a layer's mean line in the clean stack: Si 2p from that of the Si₀.₇₅Ge₀.₂₅ and O 1s from that of the amorphous SiO₂ between interfaces 1 and 2. A mean line is that of the layer's regular inner atoms, with their mean initial state and the mean screening of up to three of them. A shift's initial-state part is that of the core's Kohn–Sham level in the ground state, and its final-state part is the rest, which comes from how the hole is screened. Each binding energy is calculated as a difference from the same line in a gas, and put on an absolute scale by the measured F 1s at 694.23 eV in HF (as given in Huang, J. Chem. Theory Comput., 20, 7990, 2024), Si 2p at 107.3 eV in SiH₄ (as given in Ozaki, arXiv:1607.05544, 2016) and O 1s at 539.9 eV in H₂O (as given in Huang, J. Chem. Theory Comput., 20, 7990, 2024). A shift uses no measured value. The valence edge of Si₀.₇₅Ge₀.₂₅ is its bulk's, at the layer's middle in the clean stack, in each functional's own bands, and a crystal's includes spin–orbit coupling. Its distance from this cell's last filled level is our DFT code's, with r²SCAN's for PBEsol. A measurement from the Fermi level is higher by that level's height over the edge. An IAO charge is an atom's charge in our DFT code's intrinsic atomic orbitals, in HSE06, without the hole. Atoms keep their numbers in the clean stack. A depth counts from the plane that divides two layers, which an interface's own atoms can lie on either side of. Interface 1 is the upper (001) face of Si₀.₇₅Ge₀.₂₅ under SiO₂. Interface 2 is the first interface of SiO₂ with HfO₂. Interface 3 is the second interface of SiO₂ with HfO₂. Interface 4 is the lower (001) face of Si₀.₇₅Ge₀.₂₅ under SiO₂. Added atoms follow the last. A change is an atom's binding energy with the defect, less its own in the clean stack. Places in Å count from the defect's centre, with z across the layers.", "mean_lines_of_the_clean_stack": [{"line": "Si 2p", "layer": "Si₀.₇₅Ge₀.₂₅", "inner_atoms": 48, "of_which_a_hole_counts_in_the_mean": 1, "shift_eV": "the zero", "Si 2p binding energy from the valence edge of Si₀.₇₅Ge₀.₂₅, eV": {"HSE06": 99.41, "r²SCAN": 99.54, "PBEsol": 99.83}, "standard_deviation_of_their_initial_state_shifts_in_PBEsol_eV": 0.08, "slope_of_the_layer's_initial_state_shifts_along_z_in_PBEsol_eV_per_nm": 0.04, "part of the line that is screening by the other layers, in the continuum model, eV": 0.02}, {"line": "Si 2p", "layer": "amorphous SiO₂ between interfaces 1 and 2", "inner_atoms": 9, "of_which_a_hole_counts_in_the_mean": 3, "shift_eV": {"HSE06": 3.74, "r²SCAN": 3.82, "PBEsol": 3.44}, "Si 2p binding energy from the valence edge of Si₀.₇₅Ge₀.₂₅, eV": {"HSE06": 103.14, "r²SCAN": 103.36, "PBEsol": 103.27}, "standard_deviation_of_their_initial_state_shifts_in_PBEsol_eV": 0.21, "slope_of_the_layer's_initial_state_shifts_along_z_in_PBEsol_eV_per_nm": -0.34, "part of the line that is screening by the other layers, in the continuum model, eV": -0.55}, {"line": "O 1s", "layer": "amorphous SiO₂ between interfaces 1 and 2", "inner_atoms": 14, "of_which_a_hole_counts_in_the_mean": 3, "shift_eV": "the zero", "O 1s binding energy from the valence edge of Si₀.₇₅Ge₀.₂₅, eV": {"HSE06": 532.23, "r²SCAN": 532.53, "PBEsol": 532.67}, "standard_deviation_of_their_initial_state_shifts_in_PBEsol_eV": 0.16, "slope_of_the_layer's_initial_state_shifts_along_z_in_PBEsol_eV_per_nm": -0.34, "part of the line that is screening by the other layers, in the continuum model, eV": -0.55}, {"line": "O 1s", "layer": "amorphous HfO₂", "inner_atoms": 27, "of_which_a_hole_counts_in_the_mean": 3, "shift_eV": {"HSE06": -1.34, "r²SCAN": -1.39, "PBEsol": -1.31}, "O 1s binding energy from the valence edge of Si₀.₇₅Ge₀.₂₅, eV": {"HSE06": 530.89, "r²SCAN": 531.14, "PBEsol": 531.36}, "standard_deviation_of_their_initial_state_shifts_in_PBEsol_eV": 0.23, "slope_of_the_layer's_initial_state_shifts_along_z_in_PBEsol_eV_per_nm": 0.02, "part of the line that is screening by the other layers, in the continuum model, eV": 0.01}, {"line": "Si 2p", "layer": "amorphous SiO₂ between interfaces 3 and 4", "inner_atoms": 8, "of_which_a_hole_counts_in_the_mean": 3, "shift_eV": {"HSE06": 3.93, "r²SCAN": 4.02, "PBEsol": 3.61}, "Si 2p binding energy from the valence edge of Si₀.₇₅Ge₀.₂₅, eV": {"HSE06": 103.34, "r²SCAN": 103.55, "PBEsol": 103.44}, "slope_of_the_layer's_initial_state_shifts_along_z_in_PBEsol_eV_per_nm": -0.11, "part of the line that is screening by the other layers, in the continuum model, eV": -0.56}, {"line": "O 1s", "layer": "amorphous SiO₂ between interfaces 3 and 4", "inner_atoms": 16, "of_which_a_hole_counts_in_the_mean": 3, "shift_eV": {"HSE06": 0.05, "r²SCAN": 0.04, "PBEsol": 0.03}, "O 1s binding energy from the valence edge of Si₀.₇₅Ge₀.₂₅, eV": {"HSE06": 532.28, "r²SCAN": 532.57, "PBEsol": 532.7}, "standard_deviation_of_their_initial_state_shifts_in_PBEsol_eV": 0.33, "slope_of_the_layer's_initial_state_shifts_along_z_in_PBEsol_eV_per_nm": -0.11, "part of the line that is screening by the other layers, in the continuum model, eV": -0.55}], "the_same_atoms_in_the_clean_stack": [{"atom": "Si95", "place": "0.4 Å into the Si₀.₇₅Ge₀.₂₅ from interface 1", "bonds_angstrom": {"O106": 1.63, "O99": 1.632, "Si84": 2.345, "Si85": 2.388}, "iao_charge": 1.07, "Si 2p shift, eV": {"HSE06": 1.8, "r²SCAN": 1.83, "PBEsol": 1.62}, "parts_of_PBEsol's_shift_eV": {"final_state": 0.71}}, {"atom": "Si96", "place": "0.2 Å into the Si₀.₇₅Ge₀.₂₅ from interface 1", "bonds_angstrom": {"O99": 1.627, "O107": 1.646, "Si88": 2.364, "Ge87": 2.445}, "iao_charge": 1.1, "Si 2p shift, eV": {"HSE06": 1.96, "r²SCAN": 1.99, "PBEsol": 1.77}, "parts_of_PBEsol's_shift_eV": {"initial_state": 1.16, "final_state": 0.61}}, {"atom": "O106", "place": "1.0 Å into the amorphous SiO₂ from interface 1", "bonds_angstrom": {"Si160": 1.607, "Si95": 1.63}, "bond_angles_degrees": [145], "iao_charge": -0.9, "O 1s shift, eV": {"PBEsol": -0.5}, "parts_of_PBEsol's_shift_eV": {"initial_state": -0.08, "final_state": -0.42}}], "with_the_defect": [{"charge": "+1", "net_spin_moment_mu_B": 0, "Fermi levels at which our DFT code's HSE06 has it lowest of the charges that stayed at the defect, in eV over the valence edge of Si₀.₇₅Ge₀.₂₅ where that layer comes nearest, in a gap of 0.91 eV": [0.0], "place": "at interface 1", "new_bonds_angstrom": {"Si95–F290": 1.81, "Si96–F290": 1.79}, "atoms_with_a_hole": [{"atom": "F290", "which": "added", "place": "at interface 1", "bonds_angstrom": {"Si96": 1.785, "Si95": 1.807}, "bond_angles_degrees": [157], "iao_charge": -0.47, "F 1s binding energy from the valence edge of Si₀.₇₅Ge₀.₂₅, eV": {"HSE06": 687.7, "r²SCAN": 688.04, "PBEsol": 687.94}}, {"atom": "Si95", "which": "bonded to the added F", "place": "0.5 Å into the Si₀.₇₅Ge₀.₂₅ from interface 1", "bonds_angstrom": {"O106": 1.607, "F290": 1.807, "Si84": 2.33, "Si85": 2.377}, "iao_charge": 1.0}, {"atom": "Si96", "which": "bonded to the added F", "place": "0.3 Å into the Si₀.₇₅Ge₀.₂₅ from interface 1", "bonds_angstrom": {"O107": 1.622, "F290": 1.785, "Si88": 2.354, "Ge87": 2.441}, "iao_charge": 1.03, "Si 2p shift, eV": {"HSE06": 3.06, "r²SCAN": 3.0}, "change_eV": {"HSE06": 1.1, "r²SCAN": 1.01}}, {"atom": "O106", "which": "2.5 Å from the defect's centre", "place": "1.0 Å into the amorphous SiO₂ from interface 1", "bonds_angstrom": {"Si95": 1.607, "Si160": 1.63}, "bond_angles_degrees": [147], "iao_charge": -0.89, "O 1s shift, eV": {"HSE06": 0.21, "r²SCAN": 0.17, "PBEsol": 0.07}, "parts_of_PBEsol's_shift_eV": {"initial_state": 0.65, "final_state": -0.58}, "change_eV": {"HSE06": 0.73, "r²SCAN": 0.69, "PBEsol": 0.57}, "parts_of_PBEsol's_change_eV": {"initial_state": 0.73, "final_state": -0.16}}], "near_atoms_angstrom": {"F290": [0.0, 0.0, -0.03], "Si96": [1.3, 1.2, -0.28], "Si95": [-1.35, -1.11, -0.48], "O106": [-1.87, -1.28, 1.03], "O107": [1.78, 1.27, 1.27], "Si85": [-0.07, -2.68, -1.71], "Ge87": [-0.07, 2.79, -1.53], "Si88": [2.7, 0.08, -1.8], "Si84": [-2.87, 0.18, -1.69], "Ge80": [1.25, -1.27, -3.17], "Si160": [-1.73, -2.1, 2.44], "Ge79": [-1.39, 1.43, -3.12], "Si175": [2.71, 0.74, 2.53], "O97": [2.73, -2.64, -0.07], "O129": [2.97, -0.84, 2.31], "O220": [-0.59, -3.2, 2.15], "O169": [-1.09, -1.19, 3.6], "Si94": [1.65, -3.8, -0.51], "Si91": [3.85, -1.55, -0.61]}, "PBEsol's initial-state changes of the near atoms' lines, with no hole, eV": {"Si96 2p": 1.13, "Si95 2p": 1.16, "O106 1s": 0.73, "O107 1s": 0.71, "Si85 2p": 0.48, "Ge87 2p": 0.46, "Si88 2p": 0.44, "Si84 2p": 0.47, "Ge80 2p": 0.36, "Si160 2p": 0.36, "Ge79 2p": 0.36, "Si175 2p": 0.35, "O97 1s": 0.3, "O129 1s": 0.23, "O220 1s": 0.25, "O169 1s": 0.2, "Si94 2p": 0.27, "Si91 2p": 0.29}}, {"charge": "−1", "net_spin_moment_mu_B": 0, "place": "0.6 Å into the amorphous SiO₂ from interface 1", "new_bonds_angstrom": {"Si95–Si96": 2.47, "Si96–F290": 1.68}, "atoms_with_a_hole": [{"atom": "F290", "which": "added", "place": "1.1 Å into the amorphous SiO₂ from interface 1", "bonds_angstrom": {"Si96": 1.68}, "iao_charge": -0.6, "F 1s binding energy from the valence edge of Si₀.₇₅Ge₀.₂₅, eV": {"HSE06": 683.68, "r²SCAN": 684.07, "PBEsol": 684.26}}, {"atom": "Si95", "which": "2.0 Å from the defect's centre", "place": "0.4 Å into the Si₀.₇₅Ge₀.₂₅ from interface 1", "bonds_angstrom": {"O106": 1.66, "Si84": 2.377, "Si85": 2.389, "Si96": 2.466}, "Si 2p shift, eV": {"HSE06": 0.57, "r²SCAN": 0.59, "PBEsol": 0.54}, "parts_of_PBEsol's_shift_eV": {"initial_state": 0.23, "final_state": 0.31}, "change_eV": {"HSE06": -1.23, "r²SCAN": -1.25, "PBEsol": -1.08}, "parts_of_PBEsol's_change_eV": {"initial_state": -0.68, "final_state": -0.4}}, {"atom": "Si96", "which": "bonded to the added F", "place": "0.1 Å into the amorphous SiO₂ from interface 1", "bonds_angstrom": {"F290": 1.68, "O107": 1.686, "Si95": 2.466, "Ge87": 2.466, "Si88": 2.611}, "iao_charge": 0.93, "Si 2p shift, eV": {"HSE06": 1.34, "r²SCAN": 1.35, "PBEsol": 1.21}, "parts_of_PBEsol's_shift_eV": {"initial_state": 0.78, "final_state": 0.43}, "change_eV": {"HSE06": -0.63, "r²SCAN": -0.64, "PBEsol": -0.55}, "parts_of_PBEsol's_change_eV": {"initial_state": -0.38, "final_state": -0.17}}, {"atom": "O106", "which": "2.5 Å from the defect's centre", "place": "1.0 Å into the amorphous SiO₂ from interface 1", "bonds_angstrom": {"Si160": 1.593, "Si95": 1.66}, "bond_angles_degrees": [150], "iao_charge": -0.9, "O 1s shift, eV": {"HSE06": -1.0, "r²SCAN": -0.99}, "parts_of_PBEsol's_shift_eV": {"initial_state": -0.33, "final_state": -0.58}, "change_eV": {"HSE06": -0.49, "r²SCAN": -0.46, "PBEsol": -0.41}, "parts_of_PBEsol's_change_eV": {"initial_state": -0.26, "final_state": -0.15}}], "near_atoms_angstrom": {"F290": [-0.28, 0.79, 0.55], "Si96": [0.88, 0.23], "Si95": [-0.72, -1.58, -0.99], "O107": [2.05, 0.24, 0.7], "O106": [-1.41, -2.02, 0.46], "Ge87": [0.16, 1.97, -2.11], "Si84": [-2.51, -0.61, -2.22], "Si88": [2.69, -0.57, -2.23], "Si175": [3.0, -0.12, 1.93], "Si93": [-1.8, 2.94, -1.09], "Si160": [-1.35, -2.84, 1.82], "O169": [-0.79, -1.96, 3.06], "H104": [-1.56, 3.39, 0.3], "Si92": [-3.56, 1.26, -1.11], "Ge79": [-1.17, 0.68, -3.73], "Si85": [0.19, -3.37, -2.29], "O201": [-0.05, 2.52, 3.72], "Ge80": [1.54, -2.02, -3.76], "O97": [2.98, -3.41, -0.65]}, "PBEsol's initial-state changes of the near atoms' lines, with no hole, eV": {"Si96 2p": -0.38, "Si95 2p": -0.68, "O107 1s": -0.68, "O106 1s": -0.26, "Ge87 2p": -0.49, "Si84 2p": -0.19, "Si175 2p": -0.36, "Si93 2p": -0.45, "Si160 2p": -0.18, "O169 1s": -0.16, "Si92 2p": -0.25, "Ge79 2p": -0.33, "Si85 2p": -0.25, "O201 1s": -0.08, "Ge80 2p": -0.36, "O97 1s": -0.28}}], "agreement_of_the_functionals_on_the_changes": {"margin": 0.1, "all methods": {"on_each_atom's_sign": {"agree": 5, "disagree": 0}, "on_each_pair's_order": {"agree": 10, "disagree": 0}}, "r²SCAN against HSE06": {"on_each_atom's_sign": {"agree": 5, "disagree": 0}, "on_each_pair's_order": {"agree": 10, "disagree": 0}, "mean_difference": -0.026, "mean_absolute_difference_as_percent_of_the_mean_size": 4.5, "mean_absolute_difference_in_changes_between_atoms_as_percent_of_their_mean_size": 4.5}, "PBEsol against HSE06": {"on_each_atom's_sign": {"agree": 4, "disagree": 0}, "on_each_pair's_order": {"agree": 6, "disagree": 0}, "mean_difference": 0.0375, "mean_absolute_difference_as_percent_of_the_mean_size": 15.3, "mean_absolute_difference_in_changes_between_atoms_as_percent_of_their_mean_size": 15.4}}, "median minutes for one hole on 32 CPUs, with each functional starting from the last one's orbitals": {"PBEsol": 14.8, "r²SCAN": 11.4, "HSE06": 78.8}, "run_times": ["single points of the ground state in VASP, in PBEsol, then r²SCAN, then HSE06, 3 runs (289 atoms): 5,301 to 6,832 s each on 32 vCPUs (AMD EPYC).", "single points with a core hole in VASP, in PBEsol, then r²SCAN, then HSE06, 27 runs (289 atoms): 3,555 to 14,067 s each on 32 vCPUs (AMD EPYC, Intel Xeon).", "single points with a core hole and no empty bands in VASP, from PBEsol's ground state, in PBEsol, then r²SCAN, 5 runs (289 atoms): 1,214 to 3,064 s each on 32 vCPUs (AMD EPYC, Intel Xeon)."]}